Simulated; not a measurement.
{"step": "CH2C(O)CC(C)O* → CH2C(C)O* + CCO*", "face": "Mo(110)", "about": "Part of a network of reactions for the thermal atomic layer deposition of Mo on itself. The slab was cut from the crystal at rev-vdW-DF2's lattice (a = 3.149 Å), and is 6.7 Å thick, with its lowest 50% of atoms held. In rev-vdW-DF2's tests of this slab with Cl, CO and an adatom, a finer k-mesh than the energies' moved an energy of adsorption by up to 0.03 eV (1.5%), a wider cell (where the site was the same) by 0.02 eV (0.8%), and more held layers by 0.02 eV (0.9%), where the percentages are of those energies' mean size. ", "method": "Plane-wave PAW DFT in our DFT code. rev-vdW-DF2 made the structures and vibrations, from starts that learned potentials proposed, and r²SCAN+rVV10, optB88-vdW and RPBE are single points on those structures. optB88-vdW is close kin to rev-vdW-DF2, so their agreement shows little, and RPBE has no dispersion, so it binds large fragments too weakly. A star marks what is adsorbed. Each fragment is alone in its cell on a clean face, where a film that grows is crowded and rough. Energies are electronic, with no zero-point energy unless they say so. The slab is Mo64, with its lowest 32 atoms held, in a cell of 1.12 nm² by 22.5 Å, with a dipole correction. Its k-mesh is 2×2 shifted for structures and 3×3 for energies, which are extrapolated from a Gaussian smearing of 0.2 eV. Each energy had a search for lower electronic states. rev-vdW-DF2's also tested for a magnet, and the other methods have spin only where it found one. Wavenumbers are with the slab held still, so by the reduced mass the stretch of a bond to one of its atoms is too low, by up to about half where that atom is much the lighter. Reactants and products are each at their lowest found, and apart, from runs that aren't among those timed here. Atoms count as bonded within 1.22 times the sum of their covalent radii plus 0.1 Å, and hollows of different stacking aren't told apart.", "search": "The learned potential PET-MAD began 18 scans and 40 guesses with the bonds half made, and refined the lowest, which it also tried at 24 other places. Another learned potential climbed from 32 copies of the lowest tops. DFT tried 4 of the lowest paths, and a lower one may exist. Moves between sites and conformers are taken to be faster than the step. One calculator jumped between all these structures, which is the likely cause of any warning on its trajectory's energy.", "known_errors": ["Against 15 barriers of small molecules on Ru, Rh, Ir and NiAl, derived from measurements (three are those of functionals that match molecular beams, one of them RPBE), the mean absolute error was 0.41 eV (46% of the mean size) in rev-vdW-DF2, 0.50 (55%) in r²SCAN+rVV10, 0.35 (39%) in optB88-vdW and 0.16 (18%) in RPBE. On average rev-vdW-DF2 put the 7 from the gas 0.56 eV (77%) too low, the 5 splittings on the surface 0.29 eV (31%) too low and the 3 recombinations 0.28 eV (22%) too high. In rev-vdW-DF2, 29 differences between them of over 0.2 eV (0.87 on average) were 58% off, and 86% had the right sign. So rev-vdW-DF2 missed our pass mark (0.2 eV and 25%, with differences under 50% off and 85% right in sign). RPBE met it. Trends between faces are barely tested. No measured case had a halogen, a precursor or a large ligand, or was on Mo or a silicide.", "A random 162 steps were searched again on PET-MAD alone, about three times as hard and from another seed. In rev-vdW-DF2 its top was over 0.1 eV lower (about 14% of a typical barrier) in 24, and that much higher in 11. Only 10 of the lower ones were converged saddles that lead to the products, and those were at most 0.5 eV lower.", "As a test of the program alone, VASP made r²SCAN+rVV10 single points on the same structures for 1099 steps of smaller fragments without spin. Its barriers differed from our DFT code's by a mean 0.004 eV (0.6% of their mean size), and by at most 0.03."], "outcome": "The top is a saddle that was converged on DFT's forces, with a negative curvature along its mode. DFT relaxations from its two sides gave the structures before and after it. Those could stop at 0.05 eV/Å, so either may be a shelf and no true minimum.", "top_above_the_reactants_eV": {"rev-vdW-DF2": 0.64, "r²SCAN+rVV10": 0.83, "optB88-vdW": 0.59, "RPBE": 0.3, "range": "0.53 eV, 90% of their mean size (0.24 eV without RPBE)"}, "reaction_energy_eV": {"rev-vdW-DF2": -0.4, "r²SCAN+rVV10": -0.35, "optB88-vdW": -0.44, "RPBE": -0.71, "range": "0.36 eV, 76% of their mean size (0.09 eV without RPBE)", "signs": "agree"}, "rates": {"about": "By transition-state theory, at kT/h over the highest in free energy of the top and the two sides, with no tunnelling, diffusion or count of equivalent paths. Where two fragments meet, a constant is per site, and is to be multiplied by both coverages. The adsorbate's atoms vibrate harmonically on a rigid slab, with imaginary modes and those under 50 cm⁻¹ raised to that, which understates the entropy of what is loosely bound.", "°C": [200, 300, 400], "forward": {"rev-vdW-DF2_zero_point_change_to_the_top_eV": -0.03, "rev-vdW-DF2_prefactor_over_the_top_at_300_°C_per_s": "3.9e+13", "log10_rate_constant_per_s": {"rev-vdW-DF2": [7.0, 8.2, 9.1], "r²SCAN+rVV10": [5.0, 6.5, 7.6], "optB88-vdW": [7.6, 8.7, 9.5], "RPBE": [10.7, 11.2, 11.7], "range": [5.7, 4.7, 4.1], "range_without_RPBE": [2.6, 2.2, 1.9]}}, "backward": {"rev-vdW-DF2_zero_point_change_to_the_top_eV": 0.01, "rev-vdW-DF2_prefactor_over_the_top_at_300_°C_per_s": "1.3e+13", "log10_rate_constant_per_s": {"rev-vdW-DF2": [1.8, 3.8, 5.2], "r²SCAN+rVV10": [0.4, 2.6, 4.2], "optB88-vdW": [2.0, 4.0, 5.3], "RPBE": [2.2, 4.1, 5.5], "range": [1.8, 1.5, 1.3], "range_without_RPBE": [1.6, 1.4, 1.1]}}}, "in_rev-vdW-DF2": {"apart": {"CH2C(O)CC(C)O*": "C to 3 Mo; C to 2 Mo (×3); O to 2 Mo; C to 1 Mo; O to 3 Mo", "CH2C(C)O*": "C to 3 Mo; C to 1 Mo (×2); O to 2 Mo", "CCO*": "C to 3 Mo (×2); O to 1 Mo"}, "along_the_path": {"before": {"eV_against_the_top_on_the_structures_mesh": -0.29, "parting_C2–C4_Å": 1.5, "bonded": "C to 3 Mo; C to 2 Mo; C to 1 Mo (×2); O to 2 Mo"}, "top": {"eV_against_the_top_on_the_structures_mesh": 0.0, "parting_C2–C4_Å": 1.93, "bonded": "C to 3 Mo (×2); C to 1 Mo (×3); O to 2 Mo"}, "after": {"eV_against_the_top_on_the_structures_mesh": -0.63, "parting_C2–C4_Å": 3.13, "bonded": "C to 3 Mo (×2); C to 1 Mo (×2); O to 2 Mo"}}, "at_the_top": {"bonds_to_the_slab_Å": {"C1–Mo(s)": [2.08, 2.11, 2.2], "C2–Mo(s)": [2.6], "C4–Mo(s)": [2.1, 2.2, 2.23], "C5–Mo(s)": [2.3], "C6–Mo(s)": [2.38], "O9–Mo(s)": [2.09, 2.31]}, "own_bonds_Å": {"C1–C2": 1.4, "C2–O3": 1.19, "C2–C4": 1.93, "C4–C5": 1.42, "C5–C6": 1.43, "C6–H7": 1.09, "C6–H8": 1.09, "C5–O9": 1.39}, "bader_charge_e": -2.42, "bader_charges_e": {"C1": -0.78, "C2": 0.94, "O3": -1.07, "C4": -0.74, "C5": 0.42, "C6": -0.23, "H7": 0.07, "H8": 0.05, "O9": -1.08}, "work_function_eV": {"clean": 4.84, "with_it": 5.13}, "d_band_centre_of_the_bonded_atoms_when_clean_eV": -0.21, "largest_move_of_a_slab_atom_Å": 0.19, "wavenumbers_cm-1": "402i 55 159 168 197 284 298 309 362 389 428 461 542 549 615 640 663 854 857 1008 1092 1179 1332 1410 1806 3008 3100", "structure_Å": "C1 0.00 0.00 1.35; C2 0.33 -0.88 2.38; O3 0.40 -1.00 3.57; C4 0.90 -2.47 1.47; C5 2.10 -3.01 2.00; C6 3.24 -2.21 2.33; H7 3.04 -1.27 2.85; H8 4.15 -2.73 2.64; O9 2.21 -4.38 1.77; Mo(s) -0.44 -1.72 0.05; Mo(s) -1.37 0.89 0.06; Mo(s) 1.48 0.77 0.06; Mo(s) 0.55 -4.26 0.17; Mo(s) 2.48 -1.73 0.13; Mo(s) 3.38 -4.48 0.05"}}, "run_times": ["a search for a fragment's poses with the learned potential PET-MAD (73 atoms): 659 s on 16 vCPUs (Intel Xeon).", "a search for a step's saddles with the learned potential PET-MAD (73 atoms): 610 s on 16 vCPUs (AMD EPYC).", "rev-vdW-DF2 search for a saddle and its ends in our DFT code, with the learned potential PET-MAD choosing the steps, 2 runs (73 atoms): 419 to 2,238 s each on 16 vCPUs (Intel Xeon).", "rev-vdW-DF2 relaxation of a slab in our DFT code (64 atoms): 29 s on 16 vCPUs (AMD EPYC).", "rev-vdW-DF2 single point on a slab in our DFT code, with a search for lower electronic states, 3 runs (64 to 73 atoms): 19 to 261 s each on 16 vCPUs (AMD EPYC).", "r²SCAN+rVV10 single point on a slab in our DFT code, with a search for lower electronic states, 2 runs (64 to 73 atoms): 123 to 138 s each on 16 vCPUs (AMD EPYC).", "optB88-vdW single point on a slab in our DFT code, with a search for lower electronic states, 2 runs (64 to 73 atoms): 37 to 55 s each on 16 vCPUs (AMD EPYC).", "RPBE single point on a slab in our DFT code, with a search for lower electronic states, 2 runs (64 to 73 atoms): 32 to 40 s each on 16 vCPUs (AMD EPYC).", "searches for saddles and their ends with a learned potential, and not DFT (73 atoms): 5 s on one shared H100.", "rev-vdW-DF2 force constants of an adsorbate by finite differences in our DFT code, 2 runs (73 atoms): 315 to 497 s each on 16 vCPUs (AMD EPYC)."]}